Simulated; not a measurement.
{"formula": "Na17Ba14CaN6", "space_group": "P-1", "property": "magnetic ground state among collinear orders", "method": {"name": "r²SCAN", "program": "dft", "known_error": "On metals with no moment on V to Ni or in an f shell in our tests, it told rightly whether a magnet has a net moment or is an antiferromagnet in 4 of 7, gave moments to 7 of 18 that have no magnetic order, and made weak magnets' moments several times too large. Its competing phases and elements may have used any of our builds. Put on one zero, their energies agreed within 0.13 meV per atom in nine of ten, but about one magnetic run in fifty ended in another state."}, "notes": ["The polarisation is averaged over about 0.1 eV."], "caution": "Some of these results are doubtful; see the notes after them.", "structure": {"cell": {"a": 11.222, "b": 11.984, "c": 13.642, "alpha": 67.08, "beta": 68.48, "gamma": 79.41}, "sites": [["Na", "1a", 0, 0, 0], ["Na", "2i", 0.045, 0.8187, 0.8044], ["Na", "2i", 0.0991, 0.3582, 0.515], ["Na", "2i", 0.1261, 0.893, 0.266], ["Na", "2i", 0.1488, 0.0298, 0.5029], ["Na", "2i", 0.163, 0.6909, 0.5562], ["Na", "2i", 0.2345, 0.0983, 0.7074], ["Na", "2i", 0.3634, 0.4059, 0.6026], ["Na", "2i", 0.4155, 0.9056, 0.3138], ["Ba", "2i", 0.0407, 0.6163, 0.173], ["Ba", "2i", 0.2664, 0.5216, 0.9046], ["Ba", "2i", 0.2804, 0.3129, 0.1943], ["Ba", "2i", 0.3359, 0.1635, 0.9622], ["Ba", "2i", 0.3744, 0.7777, 0.9453], ["Ba", "2i", 0.3909, 0.5712, 0.2297], ["Ba", "2i", 0.4765, 0.7845, 0.6226], ["Ca", "1e", 0.5, 0.5, 0], ["N", "2i", 0.2681, 0.5607, 0.0917], ["N", "2i", 0.4239, 0.3277, 0.9763], ["N", "2i", 0.4876, 0.6414, 0.8077]], "relaxed_in": "r²SCAN", "starting_structure": "a calculated one from the Materials Project"}, "values": {"magnetic_order": "ferromagnetic", "kind_of_order_is_decided_in_this_method": false, "net_moment_μB_per_formula_unit": 1.3, "magnetisation_T": 0.01, "spin_polarisation_at_fermi_level_percent": 1, "list_of_orders": [{"order": "parallel spins", "energy_meV_per_magnetic_atom": 0}, {"order": "no moments", "energy_meV_per_magnetic_atom": 3.9}]}, "ground_state": {"method": "r²SCAN", "program": "dft", "energy_above_hull_meV_per_atom": 0}, "notes_on_the_results": {"notes": ["By their coarse meshes of k-points, the list's energies can be several meV off.", "The magnetic order is undecided, since a rougher run with opposed spins, which are slight within the atomic spheres, ended near or below parallel spins and wasn't followed up. The values are for the lowest of the other states. The moment lies between the atoms. DFT often gives a metal weak moments that the real one lacks, so this one's may not be real.", "No state is clearly lower than this one, of those found from seven collinear starts. The list's distances and energies, per magnetic atom, are from rougher runs with fewer k-points, on the structure relaxed from parallel spins. With the two compared states relaxed and with the full k-points, the best other state lies 4.8 meV per magnetic atom higher. Most of the moment lies outside the spheres of the atoms that count as magnetic, so these energies aren't couplings between those atoms' spins. One rougher run, whose opposed spins are slight within the atomic spheres, ended 0.9 meV per magnetic atom below parallel spins, and isn't counted among the other states. So parallel spins may lead by less or not at all. The atoms that count as magnetic here are 35% of the Na and 3/7 of the Ba."]}}